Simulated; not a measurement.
{"formula": "Hf3Au4Si2", "space_group": "P-62m", "property": "optical response and colour of a metal", "method": {"name": "r²SCAN", "program": "dft", "known_error": "In our tests on 21 metals, its reflectance near 633 nm missed the measured one by 4 percentage points in the median, but by 19 to 28 in copper, TiN and AuAl₂, and in an earlier test by 38 in VN."}, "notes": ["The spectrum is that of independent particles, without local fields or spin–orbit coupling. The free electrons' damping isn't calculated, but taken as 0.1 eV. The transitions between bands are smeared by 0.1 eV, and their lifetimes, which would smooth peaks and dips, are left out.", "A reflectance is a flat surface's at normal incidence, and the colour is that of its mirror reflection in daylight. They and ε are means over polarisations. The film is free-standing and has that mean ε, and the sunlight is AM1.5G. The sphere is far smaller than the wavelength, and a value for a range is a mean over photon energy.", "r²SCAN puts the filled d bands of Au too high, so any transitions from them begin too low, in a true metal by some tenths of an eV.", "The lowest plasmon is taken as the first energy at which ε₁ rises through zero with an ε₂ under 2, or under 5 if that zero is sharp. The strongest peak of energy loss can lie far higher. Over 8 eV ε₁ often grazes zero, so the plasmon can be many eV wide, and another zero could have counted. Its energy hasn't been tested against measurement."], "values": {"unscreened_plasma_energy_of_free_electrons_eV": 2.53, "least_unscreened_plasma_energy_over_polarisations_eV": 2.43, "polarisation_of_plasmon_and_onset": "along c", "lowest_plasmon_eV": 13.95, "interband_onset_eV": null, "reflectance_percent": {"450 nm": 56, "550 nm": 49, "633 nm": 48, "650 nm": 48}, "permittivity_at_633_nm": {"ε1": 11, "ε2": 18}, "interband_ε2": {"0.5 eV": 37, "0.75 eV": 25, "1 eV": 20, "1.25 eV": 19, "1.5 eV": 20, "2 eV": 18, "3 eV": 20, "5 eV": 10}, "colour_CIELAB": {"L*": 75, "a*": 1, "b*": -6, "C*": 6}, "sunlight_absorbed_by_an_opaque_piece_percent": 49, "daylight_through_a_10_nm_film_percent": 21, "width_of_hyperbolic_range_eV": 0.0, "absorption_of_a_small_sphere_in_water_um2_per_um3": {"400 to 700 nm": 10, "700 to 1350 nm": 4.3}, "mean_interband_ε2_from_800_to_2500_nm": 23}, "structure": {"cell": {"a": 6.73, "c": 4.066}, "sites": [["Hf", "3f", 0.4132, 0, 0], ["Au", "1a", 0, 0, 0], ["Au", "3g", 0.7217, 0, 0.5], ["Si", "2d", "1/3", "2/3", 0.5]], "relaxed_in": "r²SCAN", "starting_structure": "a guess, made by putting other elements into another crystal's structure, and relaxing or resizing it with learned potentials"}, "ground_state": {"method": "r²SCAN", "program": "dft", "energy_above_hull_meV_per_atom": 52, "magnetic_order": "none"}, "notes_on_the_results": {"notes": ["The free electrons' plasma energy is 2.53 eV (2.4 across c and 2.7 along c). The plasmon is given for light polarised along c, where the crystal conducts best. That polarisation's ε₁ first rises through zero at 1.05 eV, but with an ε₂ of 22 that is too damped to count as a plasmon. The lowest zero that is sharp, or has little loss, is the plasmon at 13.95 eV.", "Up to 8 eV, the mean ε₂ of the transitions between bands has a local peak of 26 at 2.7 eV. For light polarised along c, the ε₂ of the transitions between bands is already over 1 at 0.3 eV, the lowest energy that is looked at, so no onset is given. A clear window, in which it stays under 1 just above the plasmon, is looked for only where the plasmon lies under 5 eV.", "At 633 nm, depending on the polarisation, it reflects 49% across c and 45% along c, a contrast of 4 points.", "The absorption of a small sphere of it in water has no strong, clear peak between 0.5 and 5 eV, but rises to 49 μm² per μm³ by 5 eV. The sphere's plasmon needs ε₁ near −3.5 and a small ε₂.", "From 3.05 eV to 3.92 eV, ε₁ is negative for one polarisation and positive for another, and that is the widest of several such stretches. But to count as hyperbolic it has to be larger in size than ε₂ in both, and no such range is 0.05 eV wide. Within that stretch it comes nearest at 3.16 eV, where ε is −4.6 + 18i across c and 2.1 + 7.8i along c."]}, "run_times": {"this_property": ["r²SCAN single point with independent-particle optics (9 atoms, 539 k-points, 145 bands, k·p interpolation between the k-points): 83 s on 4 vCPUs (AMD EPYC)."]}}